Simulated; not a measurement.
{"formula": "Na2S2", "space_group": "P6_3/mmc", "property": "relaxed structure and ground state", "method": {"name": "PBE", "program": "dft", "in_general": "The crystal is relaxed with density functional theory in a plane-wave PAW code, using PBE, a GGA functional, with spin. DFT starts from a learned potential's guess (PET-MAD or PET-OMat) where that lies near the starting structure, and from the starting structure too where the guess goes far. A few collinear magnetic orders are tried wherever a moment survives, and the relaxation keeps the starting symmetry unless such an order lowers it. All this is at 0 K, for perfectly ordered crystals, without zero-point energy, spin–orbit coupling, a Hubbard U or long-range dispersion forces.", "caveats": ["This is β-Na₂S₂, one of its two hexagonal forms."]}, "notes": ["Its formula, as written here, counts as 2 formula units."], "values": {"volume_Å3_per_atom": 22.71, "density_g_per_cm3": 2.01, "formation_energy_eV_per_atom": -0.843, "band_gap_eV": 1.2, "least_direct_gap_eV": 1.2, "magnetic_order": "none"}, "structure": {"cell": {"a": 4.512, "c": 10.301}, "sites": [["Na", "2a", 0, 0, 0], ["Na", "2c", "1/3", "2/3", 0.25], ["S", "4f", "1/3", "2/3", 0.6444]], "relaxed_in": "PBE", "starting_structure": "a calculated one from the Materials Project", "before_relaxation": {"space_group": "P6_3/mmc", "cell": {"a": 4.452, "c": 10.176}, "sites": [["Na", "2a", 0, 0, 0], ["Na", "2c", "1/3", "2/3", 0.25], ["S", "4f", "1/3", "2/3", 0.6442]]}}, "notes_on_the_results": {"notes": ["Relaxed Na₂S₂ (its formula unit is taken as NaS): space group P6_3/mmc, 8 atoms in the primitive cell, 22.71 Å³ per atom, 2.01 g/cm³", "Neighbours: Na1 has 6 S at 3.00 Å [NaS₆ octahedron, angles 82 to 98°]. Na2 has 6 S at 2.82 Å. S has 1 S at 2.18 Å and 6 Na (3 at 2.82 and 3 at 3.00 Å). The shortest Na–Na distance is 3.66 Å.", "Formation energy: −0.843 eV per atom, from bcc Na (space group Im-3m) and orthorhombic S₈ (space group Fddd).", "Magnetism: no moments survive from a start with parallel spins.", "Band gap (PBE): 1.20 eV, direct, at Γ."]}, "run_times": {"this_calculation": ["PBE single point, 2 runs (8 atoms): 3 s (75 k-points, spin-polarised) and 3 s (256 k-points) on 4 vCPUs (AMD EPYC).", "PBE relaxation (8 atoms, 75 k-points, 6 steps): 3 s on 4 vCPUs (AMD EPYC).", "PBE single point with band energies, 2 runs (8 atoms, 75 k-points): 3 s (bands at 45 k-points) and 3 s (bands at 3 k-points) on 4 vCPUs (AMD EPYC).", "Together these used 60 vCPU-seconds."]}}